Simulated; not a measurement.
{"material": "amorphous Hf₅₇Nb₄₃ oxide", "family": "amorphous high-κ oxides", "design": {"base": "Hf", "second": "Nb", "second_percent": 43, "third": null, "third_percent": 0, "fourth": null, "fourth_percent": 0, "nitrogen": 0}, "nominal_atomic_percent": {"Hf": 17.73, "Nb": 13.37, "O": 68.9}, "method": "One cell of this glass, which learned potentials quenched from the melt and DFT then relaxed. One cell's values scatter about the glass's. Springs kept the hot anions from pairing. So fast a quench leaves more disorder than a real glass has, and the composition may really crystallise or unmix. VASP then calculated the cells in r²SCAN+rVV10 at one k-point, without spin. A cell counts as relaxed if no force is over 0.15 eV/Å. A learned potential proposes how the ions follow a strain or a field, and directions in which it slides are pinned. That can leave one cell's modulus a fifth too high. The moduli are Voigt's averages, an upper bound. Neighbours are counted within 1.32 times the cation's usual distance to its three nearest anions, and their means are over the cations. The mean bond length averages each kind of bond's median. The formation energy is from the elements' crystals and molecules, whose runs had their own cutoff and k-meshes, with no correction. The electrons' responses are plain r²SCAN's. The spectrum is of independent electrons on a finer mesh, with the empty bands raised by HSE06's shift. Tauc's line is fitted where α is 30,000 to 200,000 per cm, and no gap is given where it ends well below the cells' lowest transitions. The index is at 633 nm, from ε∞ in a finite field, with that spectrum's dispersion.", "check_against_measurements": {"summary": "Against measurements on dense films and bulk glasses of oxides and oxynitrides, this method's mean error, and its root-mean-square error in a change, were: density 1% low and 5% (45 cases); Young's modulus 18% low and 21% (29 cases); index 1% high and 3% (34 cases); dielectric constant κ 3% low and 37% (76 cases); Tauc gap 13% low and 23% (31 cases, and 1 with no value). Over amorphous materials of all sorts, they were 1% high and 2% for 50 bond lengths, and 1% high and 13% for 53 coordination numbers. No formation energy or thermal conductivity was compared.", "properties": {"density": {"bar": "met", "least_change_taken_as_resolved": "12%"}, "Young's modulus": {"bar": "missed, with an error in a change of 21% (23% among films), against a bar of 11% and 64% for predicting no change", "least_change_taken_as_resolved": "26%"}, "refractive index": {"bar": "missed, with an error in a change of 4.1% among films, against a bar of 3.5% and 19% for predicting no change", "least_change_taken_as_resolved": "7%"}, "dielectric constant κ": {"bar": "missed, with an error in a change of 37% (45% among films), against a bar of 15% and 90% for predicting no change", "least_change_taken_as_resolved": "57%"}, "Tauc gap": {"bar": "missed, with an error in a change of 23%, against a bar of 9% and 39% for predicting no change", "least_change_taken_as_resolved": "26%"}, "mean bond length": {"bar": "missed, with an error in a change of 2.7% among films, against a bar of 2% and 22% for predicting no change", "least_change_taken_as_resolved": "4%"}, "mean coordination number": {"bar": "missed, with an error in a change of 13% (15% among films), against a bar of 10% and 69% for predicting no change", "least_change_taken_as_resolved": "17%"}}}, "atoms_in_the_cell": {"Hf": 18, "Nb": 14, "O": 71}, "density_g_per_cm3": 6.888, "youngs_modulus_gpa": 116.586, "mean_coordination": 6.125, "mean_bond_length_angstrom": 2.064, "formation_energy_ev_per_atom": -3.309, "bulk_modulus_gpa": 103.085, "shear_modulus_gpa": 44.447, "failures": [], "structure_from_the_learned_potential": {"cubic_cell_side_angstrom": 11.096, "positions_angstrom": {"Hf": [[1.713, 5.629, 6.169], [0.787, 6.698, 0.696], [10.754, 1.467, 10.262], [8.192, 8.611, 3.866], [10.584, 2.672, 7.145], [10.744, 3.083, 2.094], [2.649, 10.059, 9.707], [3.427, 8.707, 6.652], [1.217, 8.621, 4.159], [10.07, 5.928, 3.516], [7.243, 10.43, 6.341], [2.778, 3.247, 0.883], [4.557, 10.766, 4.46], [6.075, 5.6, 10.567], [8.097, 7.611, 0.59], [5.699, 2.893, 2.356], [10.217, 0.448, 4.137], [8.422, 11.008, 1.217]], "Nb": [[5.533, 7.73, 2.588], [0.267, 10.688, 7.403], [6.453, 2.604, 7.91], [8.304, 5.398, 8.541], [9.95, 7.93, 6.597], [5.853, 8.131, 8.565], [2.586, 5.452, 3.061], [8.132, 3.928, 5.036], [1.987, 2.607, 4.752], [7.749, 2.636, 10.86], [4.831, 11.085, 1.311], [2.821, 2.486, 8.403], [2.681, 5.705, 9.171], [10.545, 9.326, 10.32]], "O": [[0.33, 2.104, 3.866], [11.039, 6.432, 6.625], [6.344, 10.751, 0.457], [9.048, 10.193, 2.994], [8.837, 7.112, 2.469], [10.826, 5.264, 1.68], [0.874, 2.513, 8.786], [10.162, 7.598, 0.106], [10.601, 10.768, 0.44], [2.455, 7.326, 5.355], [6.718, 1.617, 9.471], [7.31, 1.784, 1.416], [6.635, 3.544, 4.004], [2.556, 4.518, 7.687], [0.961, 2.295, 0.566], [9.139, 10.812, 5.736], [8.788, 0.972, 10.579], [6.35, 3.89, 0.668], [9.673, 1.365, 2.29], [6.659, 10.064, 4.495], [9.214, 2.514, 5.608], [4.72, 3.038, 7.97], [4.152, 9.007, 8.882], [0.563, 10.357, 3.628], [7.017, 9.454, 8.126], [2.938, 4.386, 4.772], [9.573, 3.172, 0.083], [3.386, 10.333, 0.415], [8.629, 9.416, 10.912], [2.109, 10.076, 7.622], [3.174, 1.299, 4.257], [4.633, 9.567, 2.663], [3.171, 0.912, 9.3], [6.451, 7.386, 4.062], [6.451, 6.155, 8.511], [9.635, 4.096, 8.217], [2.657, 2.103, 6.613], [7.121, 8.858, 1.975], [3.044, 3.761, 10.05], [7.085, 3.959, 9.447], [4.222, 6.214, 10.103], [10.22, 9.216, 8.313], [0.914, 5.693, 4.135], [8.771, 5.674, 5.141], [6.261, 6.451, 1.365], [8.227, 5.886, 10.446], [5.39, 0.945, 3.004], [8.215, 8.406, 5.948], [0.408, 0.922, 6.083], [0.721, 3.73, 5.994], [10.231, 7.87, 4.464], [1.277, 8.607, 10.559], [2.377, 5.381, 1.124], [6.763, 1.294, 6.632], [2.951, 9.603, 4.792], [0.699, 10.869, 9.448], [10.06, 0.987, 8.229], [9.359, 3.998, 3.366], [1.054, 5.853, 9.975], [1.704, 3.545, 2.706], [9.003, 7.006, 8.059], [2.483, 7.029, 7.838], [5.096, 7.646, 6.9], [4.262, 1.858, 0.939], [7.374, 4.108, 6.905], [6.424, 7.769, 10.403], [1.419, 7.518, 2.445], [3.97, 6.718, 3.03], [4.094, 4.065, 2.365], [4.881, 10.29, 6.35], [0.319, 9.176, 6.144]]}}, "structure_relaxed_by_dft": {"cubic_cell_side_angstrom": 11.085, "positions_angstrom": {"Hf": [[1.718, 5.619, 6.166], [0.785, 6.693, 0.671], [10.76, 1.461, 10.267], [8.177, 8.614, 3.865], [10.571, 2.661, 7.138], [10.728, 3.094, 2.091], [2.639, 10.038, 9.692], [3.431, 8.694, 6.648], [1.211, 8.611, 4.165], [10.055, 5.935, 3.51], [7.23, 10.414, 6.347], [2.773, 3.256, 0.887], [4.551, 10.757, 4.457], [6.06, 5.595, 10.562], [8.09, 7.595, 0.592], [5.685, 2.883, 2.346], [10.205, 0.45, 4.132], [8.41, 11.009, 1.22]], "Nb": [[5.535, 7.728, 2.584], [0.256, 10.678, 7.394], [6.465, 2.608, 7.878], [8.288, 5.384, 8.541], [9.929, 7.913, 6.593], [5.849, 8.118, 8.552], [2.565, 5.475, 3.058], [8.127, 3.929, 5.017], [1.98, 2.616, 4.738], [7.744, 2.654, 10.849], [4.818, 11.07, 1.298], [2.826, 2.475, 8.392], [2.681, 5.696, 9.165], [10.526, 9.316, 10.315]], "O": [[0.339, 2.098, 3.845], [11.026, 6.422, 6.619], [6.339, 10.738, 0.449], [9.042, 10.189, 2.99], [8.829, 7.122, 2.469], [10.809, 5.266, 1.68], [0.881, 2.494, 8.777], [10.141, 7.576, 0.093], [10.614, 10.759, 0.445], [2.456, 7.317, 5.34], [6.791, 1.616, 9.429], [7.292, 1.783, 1.408], [6.631, 3.528, 3.99], [2.558, 4.505, 7.682], [0.959, 2.309, 0.571], [9.143, 10.781, 5.743], [8.802, 0.978, 10.582], [6.344, 3.884, 0.666], [9.651, 1.374, 2.292], [6.665, 10.062, 4.487], [9.211, 2.509, 5.599], [4.724, 3.013, 7.974], [4.137, 8.989, 8.864], [0.567, 10.346, 3.621], [7.011, 9.453, 8.134], [2.938, 4.403, 4.765], [9.559, 3.185, 0.107], [3.378, 10.295, 0.414], [8.632, 9.409, 10.911], [2.098, 10.06, 7.609], [3.177, 1.313, 4.249], [4.639, 9.559, 2.667], [3.162, 0.898, 9.299], [6.437, 7.383, 4.066], [6.436, 6.143, 8.508], [9.608, 4.052, 8.232], [2.636, 2.093, 6.603], [7.112, 8.857, 1.972], [3.057, 3.761, 10.039], [7.053, 3.964, 9.439], [4.211, 6.239, 10.102], [10.214, 9.197, 8.308], [0.895, 5.699, 4.151], [8.758, 5.682, 5.135], [6.278, 6.444, 1.364], [8.214, 5.866, 10.45], [5.381, 0.94, 2.998], [8.192, 8.389, 5.948], [0.406, 0.916, 6.067], [0.723, 3.726, 5.985], [10.214, 7.864, 4.462], [1.271, 8.579, 10.556], [2.363, 5.374, 1.113], [6.755, 1.299, 6.593], [2.948, 9.599, 4.795], [0.693, 10.855, 9.439], [10.045, 0.983, 8.222], [9.353, 3.996, 3.375], [1.038, 5.823, 9.951], [1.695, 3.565, 2.708], [8.979, 6.995, 8.055], [2.481, 7.021, 7.827], [5.104, 7.629, 6.882], [4.256, 1.86, 0.935], [7.376, 4.117, 6.896], [6.429, 7.757, 10.389], [1.403, 7.486, 2.449], [3.961, 6.719, 3.012], [4.085, 4.065, 2.354], [4.896, 10.277, 6.345], [0.318, 9.159, 6.136]]}}, "run_times": ["melt and quench on the learned potential PET-MAD-S 1.6 (with VASP's single points, to correct its pressure), 6 runs (96 to 103 atoms): 6,613 to 10,431 s each on 4 vCPUs (AMD EPYC).", "r²SCAN+rVV10 relaxation in VASP, 6 runs (96 to 103 atoms): 309 to 1,253 s each on 16 vCPUs (AMD EPYC, Intel Xeon).", "r²SCAN response to a field in VASP, 4 runs (96 to 103 atoms): 1,561 to 3,845 s each on 16 vCPUs (AMD EPYC, Intel Xeon).", "r²SCAN+rVV10 force constants in VASP, 4 runs (96 to 103 atoms): 641 to 1,507 s each on 16 vCPUs (AMD EPYC, Intel Xeon).", "r²SCAN+rVV10 elastic constants in VASP, 5 runs (96 to 103 atoms): 524 to 1,790 s each on 16 vCPUs (AMD EPYC).", "HSE06 levels in VASP, 4 runs (96 to 103 atoms): 246 to 483 s each on 16 vCPUs (AMD EPYC, Intel Xeon).", "r²SCAN optical spectrum in VASP, 4 runs (96 to 103 atoms): 748 to 1,120 s each on 16 vCPUs (AMD EPYC, Intel Xeon).", "r²SCAN+rVV10 elastic constants in VASP, with no result: 1,597 s on 16 vCPUs (AMD EPYC)."]}